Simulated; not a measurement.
{"formula": "Tl2SiTe3", "space_group": "P-1", "property": "Bader charges", "method": {"name": "r²SCAN+rVV10, with Bader's analysis of the density", "program": "our DFT code", "known_error": "In our tests on over 100 crystals, our DFT code's and VASP's mean charges of an element differed by 0.01 e in the median, and by about 0.3 e at most, in perchlorates, where our DFT code's match a calculation with all the electrons."}, "notes": ["Sites are numbered by element in the order of the structure's list, and are given only where an element's atoms differ by 0.05 e or more.", "A Bader charge is not an oxidation state: in a salt it's usually smaller, and in an alloy it also counts how the atoms share the space.", "Our own script averages the atoms' charges, and gives any maximum of the density on a bond between two like atoms of a non-metal or metalloid to those atoms.", "The values leave out spin–orbit coupling.", "The remaining notes are on the crystal's structure and ground state.", "Without spin–orbit coupling, a narrow gap in r²SCAN+rVV10 of a compound of Sb, Te, Hg or Tl can be too wide as well as too narrow."], "caution": "The crystal's structure or ground state is in some doubt; see the notes after the results.", "values": {"mean_charges_e": {"Tl": 0.48, "Si": 0.9, "Te": -0.62}, "charges_of_unlike_sites_e": {"Te1": -0.57, "Te2": -0.65, "Te3": -0.63}, "mean_basin_volumes_Å3": {"Tl": 32.7, "Si": 15.6, "Te": 40.8}}, "structure": {"cell": {"a": 7.268, "b": 7.342, "c": 9.07, "alpha": 91.07, "beta": 110.03, "gamma": 114.49}, "sites": [["Tl", "2i", 0.1121, 0.4563, 0.3363], ["Tl", "2i", 0.2339, 0.1728, 0.8944], ["Si", "2i", 0.428, 0.0535, 0.312], ["Te", "2i", 0.2259, 0.9619, 0.503], ["Te", "2i", 0.2261, 0.7771, 0.0744], ["Te", "2i", 0.489, 0.5953, 0.7373]], "relaxed_in": "r²SCAN+rVV10", "starting_structure": "a calculated one from the Alexandria database"}, "ground_state": {"method": "r²SCAN+rVV10", "program": "our DFT code", "energy_above_hull_meV_per_atom": 22, "magnetic_order": "none"}, "notes_on_the_results": {"notes": ["The remaining notes are on the crystal's structure and ground state.", "The crystal lies 22 meV per atom above another structure of this formula, one built by analogy with a form of Tl₂GeTe₃, in space group Pnma."]}, "run_times": {"this_property": ["Our DFT code, r²SCAN+rVV10 single point with Bader charges (12 atoms, 100 k-points): 23 s on 16 vCPUs (Intel Xeon)."]}}